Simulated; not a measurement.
{"formula": "Ca6Ni2Cu", "space_group": "Immm", "property": "relaxed structure and formation energy", "method": {"name": "r²SCAN", "program": "dft", "known_error": "On alloys and other crystals with few anions or none in our tests, it missed measured formation enthalpies by 0.05 eV per atom and volumes by 1.5% on average. Its competing phases and elements may have used any of our builds. Put on one zero, their energies agreed within 0.13 meV per atom in nine of ten, but about one magnetic run in fifty ended in another state."}, "notes": ["A learned potential took the relaxation's first steps, and DFT finished it. No distortion of lower symmetry was looked for, except any that an order of spins or orbitals brings, so the crystal may be unstable against one.", "The hull is built from a list of measured and predicted phases of these elements, in the same method. Most of those were relaxed by a learned potential and then loosely by DFT, which in a few left the potential's cell as it was.", "In our tests the cohesive energies of 22 transition metals missed by 0.4 eV per atom on average, and a compound carries its elements' errors in proportion.", "The states at the Fermi level are averaged over about 0.1 eV.", "A label such as Ca1 counts that element's sites, in the structure's order.", "The formation energy is relative to fcc Ca, ferromagnetic fcc Ni and fcc Cu.", "Our list of phases has no other structure of this formula, so none was compared."], "values": {"formation_energy_eV_per_atom": 0.001, "energy_above_hull_meV_per_atom": 86, "cohesive_energy_eV_per_atom": 2.85, "band_gap_eV": 0.0, "states_at_fermi_level_per_eV_per_atom": 0.65, "unenhanced_sommerfeld_coefficient_mJ_per_K2_per_mol_of_atoms": 1.53, "density_g_per_cm3": 2.81, "volume_Å3_per_atom": 27.62, "magnetic_order": "none", "dimensions_of_bonding": 3, "is_polar": false, "nearest_neighbours_Å": {"Ni–Ni": 2.28, "Ca–Ni": 2.87, "Ca–Cu": 3.0}, "neighbours": {"Ca1": "2 Ni at 2.93 and 3.48 Å, 2 Cu at 3.00 and 3.50 Å and 8 Ca at 3.56 to 3.74 Å", "Ca2": "3 Ni (2 at 2.87 and 1 at 2.91 Å), 1 Cu at 3.49 Å and 10 Ca at 3.56 to 3.82 Å", "Ca3": "3 Ni (2 at 2.92 and 1 at 3.45 Å, the nearest two 46° apart), 2 Cu at 3.34 and 3.74 Å and 9 Ca at 3.57 to 3.82 Å", "Ni1 and Ni2": "1 Ni at 2.28 to 2.34 Å and 8 Ca (6 at 2.87 to 2.93 and 2 at 3.45 to 3.48 Å)", "Cu1": "12 Ca (4 at 3.49, 4 at 3.50 and 4 at 3.74 Å) [icosahedron]", "Cu2": "8 Ca (4 at 3.00 and 4 at 3.34 Å)"}, "shortest_distances_of_other_pairs_Å": {"Ni–Cu": 3.77}, "lowest_mixture_of_other_formulas": [{"formula": "Ca3Ni2", "space_group": "C2/m", "share_of_atoms": 0.556, "formation_energy_eV_per_atom": -0.102, "structure_is_from": "our own calculations"}, {"formula": "Ca2Cu", "space_group": "Pnma", "share_of_atoms": 0.333, "formation_energy_eV_per_atom": -0.084, "structure_is_from": "the Materials Project"}, {"formula": "Ca", "share_of_atoms": 0.111}], "energy_above_that_mixture_meV_per_atom": 86}, "structure": {"cell": {"a": 9.675, "b": 9.87, "c": 10.413}, "sites": [["Ca", "8l", 0, 0.3033, 0.22], ["Ca", "8m", 0.1935, 0, 0.176], ["Ca", "8n", 0.2919, 0.319, 0], ["Ni", "4g", 0, 0.1184, 0], ["Ni", "4i", 0, 0, 0.3904], ["Cu", "2b", 0, 0.5, 0.5], ["Cu", "2d", 0.5, 0, 0.5]], "relaxed_in": "r²SCAN", "before_relaxation": {"source": "a calculated one from the Alexandria database", "space_group": "Immm", "cell": {"a": 9.623, "b": 9.864, "c": 10.475}, "sites": [["Ca", "8l", 0, 0.3019, 0.2251], ["Ca", "8m", 0.1942, 0, 0.1753], ["Ca", "8n", 0.2881, 0.319, 0], ["Ni", "4g", 0, 0.1231, 0], ["Ni", "4i", 0, 0, 0.388], ["Cu", "2b", 0, 0.5, 0.5], ["Cu", "2d", 0.5, 0, 0.5]]}}, "notes_on_the_results": {"notes": ["No lower state came from starting with parallel or opposed spins. The first, coarse run had moments, which died in the relaxation."]}, "run_times": {"relaxation_and_ground_state": ["The learned potential PET-OMat, first guess at the structure, which DFT may not use (18 atoms): 9 s on 4 vCPUs (AMD EPYC).", "r²SCAN single point, 3 runs (18 atoms): from 40 s (72 k-points, light settings) to 65 s (3×3×3 k-mesh, spin-polarised) on 4 vCPUs (Intel Xeon), summing to 2.4 min.", "r²SCAN single point, 8 runs: from 23 s (18 atoms, 192 k-points) to 2.0 min (36 atoms, 36 k-points, spin-polarised, light settings) on 16 vCPUs, summing to 6.0 min.", "r²SCAN relaxation, 2 runs (18 atoms, 96 k-points, spin-polarised, 5 steps): 80 s to 1.7 min each on 16 vCPUs (Intel Xeon).", "r²SCAN single point with band energies (18 atoms, 96 k-points, bands at 107 k-points): 51 s on 16 vCPUs (Intel Xeon).", "Together these used 2.8 vCPU-hours."]}}